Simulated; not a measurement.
{"formula": "PaCCl", "space_group": "C2/m", "property": "magnetic ground state among collinear orders", "method": {"name": "r²SCAN+rVV10", "program": "dft", "known_error": "On compounds of Ce, Yb and the actinides in our tests, it told rightly whether a magnet has a net moment or is an antiferromagnet in 29 of 41, and gave moments to 30 of 43 that have no magnetic order. Its competing phases and elements may have used any of our builds. Put on one zero, their energies agreed within 0.13 meV per atom in nine of ten, but about one magnetic run in fifty ended in another state."}, "notes": ["The moments are spins alone, and a site's is that within a sphere whose radius is about 0.4 of its atom's shortest bond.", "The values with spin–orbit coupling rest on a further run, with no atom moved and the spins started along c. All the others leave it out.", "Few compounds of Pa have been made, so a missing competing phase is likelier than usual.", "A partly filled 5f shell has several states in r²SCAN, and a calculation can end in one that is up to 0.1 eV per atom above the lowest, with another gap and another ranking of the magnetic orders. In our tests, r²SCAN's volumes for metals with moments on uranium, plutonium or americium ran from 6% too small to 15% too large.", "DFT can miss strong correlation in the 5f bands of protactinium, so the real states at the Fermi level may be quite different.", "Without a U, r²SCAN+rVV10 can turn an insulating oxide or halide with moments into a metal."], "caution": "Some of these results are doubtful; see the notes after them.", "structure": {"cell": {"a": 7.239, "b": 3.588, "c": 9.231, "beta": 94.13}, "sites": [["Pa", "4i", 0.1482, 0, 0.1477], ["C", "4i", 0.4238, 0, 0.0446], ["Cl", "4i", 0.1651, 0, 0.6552]], "relaxed_in": "r²SCAN+rVV10", "starting_structure": "a guess, made by putting other elements into another crystal's structure, and relaxing or resizing it with learned potentials"}, "values": {"magnetic_order": "antiferromagnetic", "kind_of_order_is_decided_in_this_method": true, "net_moment_μB_per_formula_unit": 0.0, "site_moments_μB": {"Pa": [0.42, -0.42]}, "with_spin_orbit": {"sizes_of_spin_moments_μB": {"Pa": 0.36}}, "without_it_on_the_same_k_points": {"sizes_of_spin_moments_μB": {"Pa": 0.41}}, "list_of_orders": [{"order": "spins opposed in all of the Pa–Pa pairs at 3.23 Å, half at 3.65 Å and none at 6.77 Å", "energy_meV_per_magnetic_atom": -8.6}, {"order": "the ground state's order (spins opposed in all of the Pa–Pa pairs at 3.23 Å, half at 3.65 Å and all at 6.77 Å)", "energy_meV_per_magnetic_atom": -7.6}, {"order": "spins opposed in all of the Pa–Pa pairs at 3.23 Å, none at 3.65 Å and none at 6.77 Å (0.3 μB on Pa)", "energy_meV_per_magnetic_atom": -4.8}, {"order": "spins opposed in all of the Pa–Pa pairs at 3.23 Å, none at 3.65 Å and all at 6.77 Å", "energy_meV_per_magnetic_atom": -4.7}, {"order": "parallel spins (0.2 μB on Pa)", "energy_meV_per_magnetic_atom": 0}]}, "ground_state": {"method": "r²SCAN+rVV10", "program": "dft", "energy_above_hull_meV_per_atom": 0}, "notes_on_the_results": {"notes": ["By their coarse meshes of k-points, the list's energies can be several meV off.", "The moments on protactinium are the spins alone, without the orbital moment, which opposes the spin and is usually as large or larger. The real moments on protactinium, and their order, may be quite different, and in many such metals they vanish.", "Spins are opposed in all of the Pa–Pa pairs at 3.35 Å and in none at 3.59 Å. The spins form alternating (001) layers, 2.7 to 6.5 Å apart. DFT often gives a metal weak moments that the real one lacks, so this one's may not be real.", "This is the lowest state found from 13 collinear starts. The list's distances and energies, per Pa, are from rougher runs with fewer k-points, on the structure relaxed from parallel spins. With the two compared states relaxed and with the full k-points, this state lies 24 meV per Pa below parallel spins. The order that is lowest in the list has no final run to set against this one, so the pattern of the opposed spins is in doubt. The list leaves out further states, from +0.1 up.", "This order ends lower than in the list, after a relaxation that strains the crystal by up to 1.9%."]}}